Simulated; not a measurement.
{"formula": "ScPd2AgGa2", "space_group": "P-3m1", "property": "plasma frequency and Fermi velocity", "method": {"name": "r²SCAN", "program": "The DFT code and BoltzTraP2 26.3.1", "known_error": "In our tests on 28 metals, its plasma frequencies missed the measured ones by 13% in the median and were mostly too high, most of all in the magnets Fe and FeSn, at 1.7 and 2.6 times the measured."}, "notes": ["BoltzTraP2 interpolated the bands from 606 irreducible k-points. The sums over the Fermi surface are at 300 K, without spin–orbit coupling. The plasma frequency is Drude's, unscreened. All electrons are taken to have one mean free path λ, which isn't calculated. Correlations that make electrons heavier are left out."], "structure": {"cell": {"a": 4.4, "c": 5.853}, "sites": [["Sc", "1a", 0, 0, 0], ["Pd", "2d", "1/3", "2/3", 0.264], ["Ag", "1b", 0, 0, 0.5], ["Ga", "2d", "1/3", "2/3", 0.7387]], "relaxed_in": "r²SCAN", "starting_structure": "a calculated one from the Alexandria database"}, "values": {"plasma_frequency_eV": 5.73, "rms_fermi_velocity_1e5_m_per_s": 6.98, "resistivity_times_mean_free_path_1e-16_ohm_m2": 10.9, "lowest_plasma_frequency_eV": 4.99, "highest_plasma_frequency_eV": 6.06, "resistivity_times_mean_free_path_along_best_axis_1e-16_ohm_m2": 9.83, "resistivity_times_mean_free_path_along_worst_axis_1e-16_ohm_m2": 14.1}, "ground_state": {"method": "r²SCAN", "program": "dft", "energy_above_hull_meV_per_atom": 64, "magnetic_order": "none"}, "notes_on_the_results": {"notes": ["The plasma frequency is 6.06 eV in the ab plane and 4.99 along c, with a root mean square of 5.73. On their own k-mesh, these sums have 0.42 states per eV and atom at the Fermi level.", "The resistivity times λ is 9.83 × 10⁻¹⁶ Ω m² in the ab plane and 14.1 along c, with a harmonic mean of 10.9."]}, "run_times": {"this_property": ["r²SCAN single point with band energies, 4 runs (6 atoms, 525 k-points): from 12 s (bands at 98 k-points) to 23 s (bands at 320 k-points) on 4 vCPUs (AMD EPYC), summing to 75 s.", "r²SCAN single point with band energies (6 atoms, 525 k-points, bands at 606 k-points): 10 s on 16 vCPUs (AMD EPYC).", "BoltzTraP2, band interpolation and Boltzmann transport, 3 runs (6 atoms, 6 bands): from 11 s (98 irreducible k-points) to 13 s (231 irreducible k-points) on 4 vCPUs (Intel Xeon), summing to 35 s.", "Together these used 10 vCPU-minutes."]}}